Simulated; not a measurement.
{"formula": "Fe2TiO5", "space_group": "C2/c", "property": "magnetic ground state among collinear orders", "method": {"name": "r²SCAN+U (U = 2.5 eV on Fe and 1.4 eV on Ti)", "program": "dft", "known_error": "On oxides and halides with a U in our tests, it told rightly whether a magnet has a net moment or is an antiferromagnet in 158 of 184, missed measured ordered moments by 0.3 μB on average, and gave an order to 10 of 11 that really have none."}, "notes": ["The moments are spins alone, and a site's is that within a sphere whose radius is about 0.4 of its atom's shortest bond.", "A label such as O1 counts that element's sites, in the structure's order.", "A real form can lie above another if it is made at high pressure or temperature. DFT can also misrank two forms, as r²SCAN puts rutile above anatase, and hcp Co above bcc.", "In our tests on oxides, the gap in r²SCAN with a U missed measured ones by 0.5 eV on average, and was about as often too wide as too narrow."], "caution": "Some of these results are doubtful; see the notes after them.", "structure": {"cell": {"a": 10.143, "b": 5.028, "c": 7.053, "beta": 111.07}, "sites": [["Fe", "8f", 0.1353, 0.4954, 0.2282], ["Ti", "4a", 0, 0, 0], ["O", "4e", 0, 0.8135, 0.25], ["O", "8f", 0.0824, 0.3333, 0.4505], ["O", "8f", 0.1849, 0.1523, 0.1503]], "relaxed_in": "r²SCAN+U (U = 2.5 eV on Fe and 1.4 eV on Ti)", "starting_structure": "a calculated one from the Materials Project"}, "values": {"magnetic_order": "antiferromagnetic", "kind_of_order_is_decided_in_this_method": true, "net_moment_μB_per_formula_unit": 0.0, "site_moments_μB": {"Fe": [3.84, -3.84], "O1": [0.12, -0.12], "O2": [0.04, -0.04]}, "list_of_orders": [{"order": "the ground state's order (spins opposed in none of the Fe–Fe pairs at 2.87 Å, all at 3.38 Å and all at 3.40 Å)", "energy_meV_per_magnetic_atom": -143}, {"order": "spins opposed in all of the Fe–Fe pairs at 2.87 Å, all at 3.38 Å and none at 3.40 Å", "energy_meV_per_magnetic_atom": -125}, {"order": "spins opposed in all of the Fe–Fe pairs at 2.87 Å, all at 3.38 Å and all at 3.40 Å", "energy_meV_per_magnetic_atom": -100}, {"order": "spins opposed in none of the Fe–Fe pairs at 2.87 Å, all at 3.38 Å and none at 3.40 Å", "energy_meV_per_magnetic_atom": -93}, {"order": "parallel spins", "energy_meV_per_magnetic_atom": 0}]}, "ground_state": {"method": "r²SCAN+U", "program": "dft", "energy_above_hull_meV_per_atom": 32}, "notes_on_the_results": {"notes": ["By their coarse meshes of k-points, the list's energies can be several meV off.", "Another structure of this formula, one from the Materials Project in space group Cmc2_1, lies 13 meV per atom below the crystal.", "Spins are parallel out to 2.87 Å, and opposed in all of the Fe–Fe pairs at 3.36 Å and in all at 3.40 Å. The spins form alternating (011) layers, 2.0 Å apart.", "This is the lowest state found from 11 collinear starts. The list's distances and energies, per Fe, are from rougher runs with fewer k-points, on the structure relaxed from parallel spins. With the two compared states relaxed and with the full k-points, this state lies 151 meV per Fe below parallel spins. The list leaves out further states, from −75 up."]}}